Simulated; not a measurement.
{"formula": "K2Pu2F7", "space_group": "Cmmm", "property": "magnetic ground state among collinear orders", "method": {"name": "r²SCAN", "program": "dft", "known_error": "On compounds of Ce, Yb and the actinides in our tests, it told rightly whether a magnet has a net moment or is an antiferromagnet in 29 of 41, and gave moments to 30 of 43 that have no magnetic order."}, "notes": ["The moments are spins alone, and a site's is that within a sphere whose radius is about 0.4 of its atom's shortest bond.", "The values with spin–orbit coupling rest on a further run, with no atom moved and the spins started along c. All the others leave it out. A small change in an actinide's spin doesn't show that the coupling matters little.", "The polarisation is averaged over about 0.1 eV.", "A partly filled 5f shell has several states in r²SCAN, and a calculation can end in one that is up to 0.1 eV per atom above the lowest, with another gap and another ranking of the magnetic orders. In our tests, r²SCAN's volumes for metals with moments on plutonium ran from 6% too small to 10% too large.", "The moments on plutonium are the spins alone, without the orbital moment, which opposes the spin and is usually as large or larger. The real moments on plutonium, and their order, may be quite different, and in many such metals they vanish. With five 5f electrons plutonium's real moment is about 1 μB at most, and with six it is zero, so a larger spin here doesn't mean a larger real moment.", "Without a U, r²SCAN can turn an insulating oxide or halide with moments into a metal.", "r²SCAN can give a metal moments that are too large, or that the real one lacks, and can choose the wrong order."], "caution": "Some of these results are doubtful; see the notes after them.", "values": {"magnetic_order": "ferromagnetic", "kind_of_order_is_decided_in_this_method": false, "net_moment_μB_per_formula_unit": 10.99, "magnetisation_T": 0.62, "site_moments_μB": {"Pu": 4.78}, "spin_polarisation_at_fermi_level_percent": 97, "with_spin_orbit": {"sizes_of_spin_moments_μB": {"Pu": 4.61}, "net_spin_moment_μB_per_formula_unit": 10.71}, "without_it_on_the_same_k_points": {"sizes_of_spin_moments_μB": {"Pu": 4.78}, "net_spin_moment_μB_per_formula_unit": 10.98}, "list_of_orders": [{"order": "parallel spins", "energy_meV_per_magnetic_atom": 0}, {"order": "spins opposed in none of the Pu–Pu pairs at 3.87 Å, none at 3.97 Å, none at 4.77 Å and all at 6.08 Å", "energy_meV_per_magnetic_atom": 0.1}, {"order": "spins opposed in none of the Pu–Pu pairs at 3.87 Å, half at 3.97 Å, all at 4.77 Å and none at 6.08 Å", "energy_meV_per_magnetic_atom": 13.3}, {"order": "spins opposed in none of the Pu–Pu pairs at 3.87 Å, half at 3.97 Å, all at 4.77 Å and all at 6.08 Å", "energy_meV_per_magnetic_atom": 13.5}]}, "structure": {"cell": {"a": 7.881, "b": 8.641, "c": 6.083}, "sites": [["K", "4g", 0.2511, 0, 0], ["Pu", "4j", 0, 0.2242, 0.5], ["F", "2c", 0.5, 0, 0.5], ["F", "4k", 0, 0, 0.2657], ["F", "8m", 0.25, 0.25, 0.2698]], "relaxed_in": "r²SCAN", "starting_structure": "a calculated one from the Alexandria database"}, "ground_state": {"method": "r²SCAN", "program": "dft", "energy_above_hull_meV_per_atom": 56}, "notes_on_the_results": {"notes": ["By their coarse meshes of k-points, the list's energies can be several meV off.", "The magnetic order is undecided, since the lowest states are too close to rank with confidence. One of them has opposed spins and no net moment, and the values are for another. The pairs that F bridges at over 140° are Pu–F–Pu at 4.77 Å (180°).", "This is the lowest state found from 13 collinear starts. The list's distances and energies, per Pu, are from rougher runs with fewer k-points, on the structure relaxed from parallel spins. With the full k-points, and relaxed only where that promised a gain, the best other state lies 0.2 meV per Pu higher. The list leaves out further states, from +15.7 up.", "It isn't a half-metal: the minority spin has a gap of 6.69 eV, but the Fermi level lies 0.10 eV above it. DFT can miss strong correlation in the 5f bands of plutonium, so the real states at the Fermi level may be quite different."]}}